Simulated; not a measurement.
{"material": "PdGa on InAlAs₂(001)", "family": "metallic compounds on III–V and II–VI semiconductors", "design": {"semiconductor": "InAlAs2", "face": "(001)", "contact": "PdGa"}, "name": "PdGa on InAlAs₂(001)", "semiconductor": "InAlAs2", "semiconductor_face": "(001)", "contact": "PdGa", "contact_structure": "relaxed from COD 8103055", "contact_space_group": "P2_13", "spin": "none, so any magnetic order is left out", "terminating_element": null, "segregated_element": null, "method": "Periodic cells of alternating semiconductor and contact, each with two interfaces and its own orientation of the contact, which takes the strain. The learned potential PET-MAD chose each cell's endings and arrangement. Our DFT code then relaxed all but the semiconductor's middle in r²SCAN (PAW, 480 eV). A barrier joins r²SCAN's Fermi level to the bulk's HSE06 band edges through the electrostatic potential in that middle, with spin–orbit coupling in the valence edge. It and the interface energy are means of the cell's two interfaces. The interface energy is against the bulk semiconductor and the strained contact, whose strain energy is the learned potential's, at the chemical potentials given, which are in the middle of any range that is left free, and against the pure element for any added atoms. That with no reservoir has each cell at the potentials that favour it least, of those that the two crystals allow with the difference between the two mixed elements held as given. A relaxation has settled once its forces are under 0.12 eV/Å and the next step promises under 0.03 eV, or once they are under 0.35 eV/Å and two steps have gained under 0.03 eV.", "check_against_measurements": {"summary": "This method failed its comparison with measurements on such contacts. Against 47 published barriers of cleanly laid contacts on III–V crystals, nearly all pure metals and two on an antimony-covered face, it was 0.30 eV off (root mean square), and 0.19 eV too low on average. The difference between two contacts on one crystal was 0.22 eV off, which is worse than the 0.17 eV of predicting none, though the difference between two semiconductors under one metal did beat that. These compounds, the ordered alloys and interface energies are unchecked. So these values are this method's, and aren't known to be a real contact's.", "properties": {}}, "notes": ["arsenic's chemical potential is against its layers as r²SCAN relaxed them, which lie much further apart than in grey arsenic", "every interface is clean and at 0 K; the search lets the outer 3 to 4 Å of each crystal mix, which for a reactive metal can take up most or all of the contact, as that may be only 11 Å thick", "the search is short and can miss the lowest arrangement, and the barriers have no image lowering or band bending", "the k-mesh is shifted to leave out the zone's centre, so states at a band's very edge aren't sampled; a negative barrier means that the Fermi level lies in the band, and its size is rough", "VASP supplied the band edges' small steps from the k-mesh to the true extrema, and the spin–orbit shift", "the two mixed elements' chemical potentials differ as the energies of formation of InAs and AlAs do, or as nearly as the contact allows", "InAlAs₂ is an ordered crystal, which stands for the alloy with equal parts"], "caution": "Some of these results are doubtful; see the notes after them.", "electron_barrier_eV": 0.59, "hole_barrier_eV": 0.77, "hse06_band_gap_eV": 1.36, "interface_energy_J_per_m2": 1.05, "interface_energy_with_no_reservoir_J_per_m2": 1.55, "values_are": "means over the cells", "cells_without_a_result": 0, "barrier_standard_error_eV": 0.1, "barrier_standard_error_is": "from the 0.14 eV by which such a contact's cells usually scatter", "chemical_potentials_against_the_elements_eV": {"In": -0.37, "Al": -0.85, "As": -0.37, "Pd": -0.66, "Ga": -0.66}, "cells": [{"contact_face": "(110)", "contact_strains_percent": [3.8, -2.2], "area_angstrom2": 103.6, "formula": "Al24As49Ga39In30Pd47", "electron_barrier_eV": 0.54, "hole_barrier_eV": 0.82, "interface_energy_J_per_m2": 0.98, "rough_electron_barriers_at_the_semiconductors_upper_and_lower_faces_from_the_field_in_its_middle_eV": [0.6, 0.47], "depth_of_the_deepest_atom_whose_bonding_differs_from_the_bulks_angstrom": 3.4, "k_mesh": [4, 2, 1], "largest_force_eV_per_angstrom": 0.083, "relaxation_settled": true, "thickest_mixed_layer_angstrom": 0.0, "contact_atoms": 86, "contact_atoms_over_3.6_angstrom_from_the_semiconductors": 50, "structure_from_the_learned_potential": {"lattice_angstrom": [[8.311, 0.0, 0.0], [0.0, 12.467, 0.0], [3.317, 3.203, 37.629]], "species": ["Ga", "Ga", "Ga", "Pd", "Pd", "Pd", "Ga", "Ga", "Ga", "Ga", "Ga", "Ga", "Pd", "Pd", "Pd", "Ga", "Ga", "Ga", "Pd", "Pd", "Pd", "Pd", "Pd", "Pd", "Pd", "Pd", "In", "In", "In", "In", "In", "In", "As", "As", "As", "As", "As", "As", "Al", "Al", "Al", "Al", "Al", "Al", "As", "As", "As", "As", "As", "As", "In", "In", "In", "In", "In", "In", "As", "As", "As", "As", "As", "As", "Al", "Al", "Al", "Al", "Al", "Al", "As", "As", "As", "As", "As", "As", "In", "In", "In", "In", "In", "In", "As", "As", "As", "As", "As", "As", "Al", "Al", "Al", "Al", "Al", "Al", "As", "As", "As", "As", "As", "As", "In", "In", "In", "In", "In", "In", "As", "As", "As", "As", "As", "As", "Al", "Al", "Al", "Al", "Al", "Al", "As", "As", "As", "As", "As", "As", "In", "In", "In", "In", "In", "In", "As", "Pd", "Pd", "Ga", "Pd", "Ga", "Ga", "Pd", "Pd", "Pd", "Pd", "Pd", "Pd", "Ga", "Ga", "Pd", "Ga", "Pd", "Pd", "Ga", "Ga", "Ga", "Ga", "Ga", "Ga", "Pd", "Pd", "Pd", "Ga", "Ga", "Ga", "Pd", "Pd", "Pd", "Pd", "Pd", "Pd", "Pd", "Pd", "Pd", "Ga", "Ga", "Ga", "Ga", "Ga", "Ga", "Ga", "Ga", "Ga", "Pd", "Pd", "Pd", "Ga", "Ga", "Ga", "Pd", "Pd", "Pd", "Pd", "Pd", "Pd"], "cartesian_positions_angstrom": [[7.779, 5.404, -14.19], [2.219, 1.226, -14.093], [4.951, 9.522, -14.101], [1.379, 11.131, -14.132], [6.917, 2.85, -14.126], [4.097, 7.046, -14.065], [4.915, 4.496, -13.474], [2.167, 8.644, -13.415], [7.789, 0.278, -13.405], [5.049, 1.353, -13.046], [7.734, 9.717, -12.984], [2.063, 5.452, -12.853], [5.76, 11.361, -12.533], [0.182, 7.244, -12.456], [2.974, 3.057, -12.37], [5.964, 7.314, -12.395], [0.462, 3.045, -12.373], [3.246, 11.233, -12.353], [6.954, 4.8, -11.885], [1.446, 0.408, -11.79], [4.06, 8.85, -11.599], [4.151, 5.674, -11.37], [1.321, 9.769, -11.284], [7.067, 1.527, -11.297], [4.164, 0.74, -10.792], [6.831, 9.101, -10.69], [5.234, 3.315, -10.525], [2.01, 7.184, -10.43], [1.978, 2.282, -9.927], [6.337, 11.742, -9.952], [6.423, 6.516, -9.772], [2.703, 11.268, -9.453], [4.798, 9.526, -9.255], [8.497, 10.305, -8.861], [7.964, 2.048, -8.799], [4.024, 6.116, -8.678], [0.315, 6.237, -8.5], [4.105, 2.226, -8.386], [-0.039, -0.004, -7.388], [8.263, 4.086, -7.304], [8.434, 8.336, -7.228], [4.068, 0.049, -7.283], [4.078, 4.252, -7.111], [4.293, 8.134, -7.288], [6.196, -0.048, -5.981], [6.219, 4.179, -5.896], [6.333, 8.308, -5.911], [1.995, 0.002, -5.925], [1.981, 4.142, -5.866], [2.216, 8.347, -5.926], [6.233, 10.389, -4.298], [6.233, 2.078, -4.298], [6.233, 6.233, -4.298], [2.078, 10.389, -4.298], [2.078, 2.078, -4.298], [2.078, 6.233, -4.298], [0.0, 10.389, -2.695], [0.0, 2.078, -2.695], [0.0, 6.233, -2.695], [4.156, 10.389, -2.695], [4.156, 2.078, -2.695], [4.156, 6.233, -2.695], [0.0, 0.0, -1.348], [8.311, 4.156, -1.348], [8.311, 8.311, -1.348], [4.156, 0.0, -1.348], [4.156, 4.156, -1.348], [4.156, 8.311, -1.348], [6.233, 0.0, 0.0], [6.233, 4.156, 0.0], [6.233, 8.311, 0.0], [2.078, 0.0, 0.0], [2.078, 4.156, 0.0], [2.078, 8.311, 0.0], [6.233, 10.389, 1.603], [6.233, 2.078, 1.603], [6.233, 6.233, 1.603], [2.078, 10.389, 1.603], [2.078, 2.078, 1.603], [2.078, 6.233, 1.603], [0.0, 10.389, 3.206], [0.0, 2.078, 3.206], [0.0, 6.233, 3.206], [4.156, 10.389, 3.206], [4.156, 2.078, 3.206], [4.156, 6.233, 3.206], [0.0, 0.0, 4.554], [8.311, 4.156, 4.554], [8.311, 8.311, 4.554], [4.156, 0.0, 4.554], [4.156, 4.156, 4.554], [4.156, 8.311, 4.554], [6.24, -0.008, 5.918], [6.242, 4.147, 5.898], [6.24, 8.311, 5.903], [2.071, -0.016, 5.904], [2.068, 4.14, 5.89], [2.071, 8.324, 5.913], [2.059, 6.219, 7.475], [2.046, 2.066, 7.491], [6.256, 6.228, 7.489], [6.24, 2.081, 7.513], [6.248, 10.375, 7.523], [2.065, 10.396, 7.538], [4.152, 6.2, 9.045], [4.129, 2.1, 9.072], [4.165, 10.38, 9.124], [0.011, 6.213, 9.129], [8.312, 2.063, 9.155], [8.307, 10.379, 9.195], [4.16, 8.248, 10.394], [4.164, 0.04, 10.414], [4.13, 4.162, 10.432], [0.014, 4.144, 10.5], [0.043, 8.27, 10.513], [8.244, 0.004, 10.551], [2.107, 12.404, 11.78], [6.219, 8.16, 11.746], [6.198, 4.056, 11.812], [2.098, 4.321, 11.867], [2.156, 8.214, 11.892], [6.14, 0.215, 11.922], [5.713, 10.36, 13.061], [2.416, 2.092, 13.221], [2.619, 10.319, 13.404], [5.922, 6.069, 13.421], [2.537, 6.379, 13.808], [5.752, 2.37, 13.854], [8.228, 10.599, 14.416], [3.524, 4.041, 14.91], [6.291, 12.407, 14.975], [0.906, 4.053, 15.071], [0.759, 8.305, 15.068], [6.567, 8.278, 15.178], [3.759, 0.012, 15.235], [4.637, 9.96, 15.532], [7.484, 5.823, 15.67], [1.901, 1.678, 15.798], [4.64, 6.749, 15.746], [7.43, 2.629, 15.987], [1.867, 10.966, 16.0], [5.55, 4.422, 16.508], [8.27, 0.288, 16.605], [1.919, 6.044, 16.542], [2.802, 8.528, 16.572], [4.711, 1.947, 16.642], [7.432, 10.225, 16.773], [2.779, 3.552, 17.31], [5.52, 11.823, 17.326], [0.018, 7.591, 17.372], [5.449, 8.655, 17.692], [8.262, 4.501, 17.723], [2.707, 0.359, 17.785], [0.764, 2.102, 18.412], [3.537, 10.378, 18.32], [6.268, 6.238, 18.335], [1.003, 10.39, 18.463], [3.759, 6.229, 18.298], [6.534, 2.081, 18.412], [7.448, 12.073, 19.097], [1.934, 7.902, 19.077], [4.694, 3.768, 19.068], [7.434, 8.902, 19.389], [1.911, 4.784, 19.381], [4.672, 0.597, 19.401], [1.896, 12.306, 20.119], [4.675, 8.15, 20.076], [7.452, 4.014, 20.095], [5.512, 10.646, 20.095], [-0.031, 6.504, 20.106], [2.765, 2.362, 20.103], [8.262, 1.446, 20.742], [2.751, 9.769, 20.716], [5.506, 5.619, 20.704], [8.245, 10.739, 21.166], [2.752, 6.59, 21.136], [5.507, 2.448, 21.133], [6.302, 0.007, 21.801], [0.758, 8.328, 21.807], [3.548, 4.166, 21.82], [6.524, 8.329, 21.875], [1.008, 4.15, 21.844], [3.766, -0.007, 21.861], [4.704, 9.994, 22.53], [7.451, 5.838, 22.532], [1.907, 1.68, 22.492], [4.684, 6.83, 22.807], [7.428, 2.701, 22.811], [1.89, 11.012, 22.793]]}, "structure_relaxed_in_r2scan": {"lattice_angstrom": [[8.311, 0.0, 0.0], [0.0, 12.467, 0.0], [3.323, 3.211, 37.627]], "species": ["Ga", "Ga", "Ga", "Pd", "Pd", "Pd", "Ga", "Ga", "Ga", "Ga", "Ga", "Ga", "Pd", "Pd", "Pd", "Ga", "Ga", "Ga", "Pd", "Pd", "Pd", "Pd", "Pd", "Pd", "Pd", "Pd", "In", "In", "In", "In", "In", "In", "As", "As", "As", "As", "As", "As", "Al", "Al", "Al", "Al", "Al", "Al", "As", "As", "As", "As", "As", "As", "In", "In", "In", "In", "In", "In", "As", "As", "As", "As", "As", "As", "Al", "Al", "Al", "Al", "Al", "Al", "As", "As", "As", "As", "As", "As", "In", "In", "In", "In", "In", "In", "As", "As", "As", "As", "As", "As", "Al", "Al", "Al", "Al", "Al", "Al", "As", "As", "As", "As", "As", "As", "In", "In", "In", "In", "In", "In", "As", "As", "As", "As", "As", "As", "Al", "Al", "Al", "Al", "Al", "Al", "As", "As", "As", "As", "As", "As", "In", "In", "In", "In", "In", "In", "As", "Pd", "Pd", "Ga", "Pd", "Ga", "Ga", "Pd", "Pd", "Pd", "Pd", "Pd", "Pd", "Ga", "Ga", "Pd", "Ga", "Pd", "Pd", "Ga", "Ga", "Ga", "Ga", "Ga", "Ga", "Pd", "Pd", "Pd", "Ga", "Ga", "Ga", "Pd", "Pd", "Pd", "Pd", "Pd", "Pd", "Pd", "Pd", "Pd", "Ga", "Ga", "Ga", "Ga", "Ga", "Ga", "Ga", "Ga", "Ga", "Pd", "Pd", "Pd", "Ga", "Ga", "Ga", "Pd", "Pd", "Pd", "Pd", "Pd", "Pd"], "cartesian_positions_angstrom": [[7.791, 5.392, -14.22], [2.22, 1.225, -14.125], [4.962, 9.531, -14.13], [1.387, 11.167, -14.118], [6.92, 2.893, -14.091], [4.09, 7.087, -14.053], [4.884, 4.52, -13.494], [2.192, 8.674, -13.426], [7.808, 0.312, -13.457], [5.039, 1.355, -13.068], [7.725, 9.673, -13.048], [2.104, 5.448, -12.9], [5.783, 11.37, -12.514], [0.185, 7.227, -12.473], [2.964, 3.063, -12.363], [5.967, 7.312, -12.454], [0.48, 3.068, -12.415], [3.265, 11.232, -12.382], [6.958, 4.812, -11.882], [1.458, 0.364, -11.771], [4.084, 8.894, -11.561], [4.175, 5.699, -11.352], [1.279, 9.74, -11.302], [7.09, 1.51, -11.334], [4.186, 0.738, -10.81], [6.806, 9.037, -10.754], [5.216, 3.292, -10.594], [1.992, 7.174, -10.46], [2.003, 2.256, -9.928], [6.42, 11.715, -9.965], [6.384, 6.515, -9.785], [2.655, 11.317, -9.484], [4.827, 9.649, -9.214], [8.532, 10.298, -8.817], [7.983, 2.039, -8.78], [3.974, 6.148, -8.658], [0.292, 6.221, -8.514], [4.176, 2.192, -8.385], [-0.038, -0.012, -7.371], [8.258, 4.08, -7.314], [8.434, 8.312, -7.229], [4.019, 0.045, -7.265], [4.079, 4.236, -7.129], [4.301, 8.174, -7.304], [6.176, -0.054, -5.979], [6.218, 4.178, -5.893], [6.33, 8.305, -5.902], [1.976, 0.008, -5.884], [1.979, 4.139, -5.87], [2.22, 8.34, -5.915], [6.233, 10.389, -4.298], [6.233, 2.078, -4.298], [6.233, 6.233, -4.298], [2.078, 10.389, -4.298], [2.078, 2.078, -4.298], [2.078, 6.233, -4.298], [0.0, 10.389, -2.695], [0.0, 2.078, -2.695], [0.0, 6.233, -2.695], [4.156, 10.389, -2.695], [4.156, 2.078, -2.695], [4.156, 6.233, -2.695], [0.0, 0.0, -1.348], [8.311, 4.156, -1.348], [8.311, 8.311, -1.348], [4.156, 0.0, -1.348], [4.156, 4.156, -1.348], [4.156, 8.311, -1.348], [6.233, 0.0, 0.0], [6.233, 4.156, 0.0], [6.233, 8.311, 0.0], [2.078, 0.0, 0.0], [2.078, 4.156, 0.0], [2.078, 8.311, 0.0], [6.233, 10.389, 1.603], [6.233, 2.078, 1.603], [6.233, 6.233, 1.603], [2.078, 10.389, 1.603], [2.078, 2.078, 1.603], [2.078, 6.233, 1.603], [0.0, 10.389, 3.206], [0.0, 2.078, 3.206], [0.0, 6.233, 3.206], [4.156, 10.389, 3.206], [4.156, 2.078, 3.206], [4.156, 6.233, 3.206], [0.0, 0.0, 4.554], [8.311, 4.156, 4.554], [8.311, 8.311, 4.554], [4.156, 0.0, 4.554], [4.156, 4.156, 4.554], [4.156, 8.311, 4.554], [6.238, -0.006, 5.921], [6.242, 4.152, 5.902], [6.239, 8.31, 5.903], [2.07, -0.011, 5.902], [2.068, 4.14, 5.888], [2.071, 8.319, 5.913], [2.056, 6.213, 7.483], [2.043, 2.069, 7.498], [6.256, 6.23, 7.506], [6.247, 2.085, 7.523], [6.241, 10.371, 7.529], [2.059, 10.397, 7.534], [4.145, 6.196, 9.049], [4.13, 2.106, 9.061], [4.15, 10.381, 9.112], [0.012, 6.209, 9.134], [8.316, 2.064, 9.159], [8.304, 10.376, 9.173], [4.138, 8.25, 10.396], [4.162, 0.045, 10.403], [4.116, 4.156, 10.448], [0.006, 4.143, 10.523], [0.031, 8.278, 10.512], [8.25, -0.009, 10.545], [2.117, 12.394, 11.756], [6.202, 8.163, 11.706], [6.178, 4.049, 11.823], [2.093, 4.346, 11.883], [2.133, 8.229, 11.907], [6.14, 0.195, 11.886], [5.735, 10.346, 13.075], [2.319, 2.081, 13.218], [2.649, 10.333, 13.428], [5.922, 6.093, 13.419], [2.575, 6.391, 13.837], [5.779, 2.329, 13.858], [8.238, 10.618, 14.404], [3.564, 4.024, 14.904], [6.291, 12.364, 15.0], [0.956, 4.038, 15.104], [0.76, 8.312, 15.03], [6.584, 8.268, 15.208], [3.758, -0.04, 15.268], [4.655, 9.923, 15.549], [7.516, 5.797, 15.64], [1.921, 1.666, 15.792], [4.667, 6.745, 15.749], [7.455, 2.63, 15.964], [1.866, 10.943, 15.977], [5.567, 4.44, 16.532], [8.273, 0.297, 16.619], [1.94, 6.073, 16.531], [2.798, 8.533, 16.593], [4.759, 1.966, 16.57], [7.433, 10.254, 16.774], [2.79, 3.528, 17.324], [5.494, 11.798, 17.353], [0.03, 7.588, 17.361], [5.458, 8.682, 17.712], [8.257, 4.53, 17.74], [2.692, 0.366, 17.802], [0.738, 2.114, 18.402], [3.492, 10.374, 18.328], [6.262, 6.257, 18.308], [0.989, 10.381, 18.483], [3.77, 6.232, 18.318], [6.543, 2.043, 18.412], [7.445, 12.049, 19.103], [1.937, 7.865, 19.077], [4.728, 3.729, 19.036], [7.442, 8.895, 19.358], [1.936, 4.795, 19.335], [4.674, 0.615, 19.377], [1.894, 12.358, 20.126], [4.673, 8.196, 20.071], [7.455, 4.043, 20.092], [5.505, 10.665, 20.095], [-0.026, 6.508, 20.114], [2.77, 2.377, 20.094], [8.263, 1.459, 20.734], [2.742, 9.754, 20.722], [5.512, 5.619, 20.669], [8.24, 10.761, 21.175], [2.746, 6.609, 21.15], [5.5, 2.481, 21.146], [6.275, 0.043, 21.789], [0.728, 8.337, 21.811], [3.515, 4.198, 21.788], [6.528, 8.348, 21.824], [1.01, 4.179, 21.814], [3.765, 0.004, 21.84], [4.732, 9.989, 22.545], [7.47, 5.826, 22.545], [1.929, 1.693, 22.504], [4.722, 6.823, 22.754], [7.458, 2.708, 22.805], [1.902, 11.016, 22.757]]}}, {"contact_face": "(110)", "contact_strains_percent": [3.8, -2.2], "area_angstrom2": 103.6, "formula": "Al24As47Ga39In28Pd45", "electron_barrier_eV": 0.64, "hole_barrier_eV": 0.72, "interface_energy_J_per_m2": 1.12, "rough_electron_barriers_at_the_semiconductors_upper_and_lower_faces_from_the_field_in_its_middle_eV": [0.8, 0.48], "depth_of_the_deepest_atom_whose_bonding_differs_from_the_bulks_angstrom": 4.5, "k_mesh": [4, 2, 1], "largest_force_eV_per_angstrom": 0.077, "relaxation_settled": true, "thickest_mixed_layer_angstrom": 0.8, "contact_atoms": 84, "contact_atoms_over_3.6_angstrom_from_the_semiconductors": 54, "structure_from_the_learned_potential": {"lattice_angstrom": [[8.311, 0.0, 0.0], [0.0, 12.467, 0.0], [3.468, -2.612, 36.646]], "species": ["Ga", "Ga", "Pd", "Pd", "Pd", "Ga", "Ga", "Ga", "Ga", "Ga", "Ga", "Ga", "Pd", "Pd", "Ga", "Pd", "Ga", "Ga", "Pd", "Pd", "Pd", "Pd", "Pd", "Pd", "In", "As", "As", "As", "As", "In", "In", "As", "Al", "Al", "Al", "Al", "Al", "Al", "As", "As", "As", "As", "As", "As", "In", "In", "In", "In", "In", "In", "As", "As", "As", "As", "As", "As", "Al", "Al", "Al", "Al", "Al", "Al", "As", "As", "As", "As", "As", "As", "In", "In", "In", "In", "In", "In", "As", "As", "As", "As", "As", "As", "Al", "Al", "Al", "Al", "Al", "Al", "As", "As", "As", "As", "As", "As", "In", "In", "In", "In", "In", "In", "As", "As", "As", "As", "As", "As", "Al", "Al", "Al", "Al", "Al", "Al", "As", "As", "As", "As", "As", "As", "In", "In", "In", "In", "Pd", "In", "In", "In", "Pd", "Ga", "Pd", "Ga", "Ga", "Pd", "Pd", "Pd", "Pd", "Pd", "Pd", "Ga", "Ga", "Pd", "Ga", "Pd", "Pd", "Ga", "Ga", "Ga", "Ga", "Ga", "Ga", "Ga", "Ga", "Ga", "Pd", "Pd", "Pd", "Pd", "Pd", "Pd", "Pd", "Pd", "Pd", "Ga", "Ga", "Ga", "Pd", "Pd", "Pd", "Ga", "Ga", "Ga", "Ga", "Ga", "Ga", "Ga", "Ga", "Ga", "Pd", "Pd", "Pd", "Pd", "Pd", "Pd", "Pd", "Pd", "Pd"], "cartesian_positions_angstrom": [[6.528, 2.307, -13.026], [3.799, 10.638, -12.985], [6.783, 6.521, -12.983], [3.993, 2.33, -12.902], [1.231, 10.662, -12.87], [1.067, 6.501, -13.0], [4.81, 4.679, -12.184], [2.031, 0.651, -12.108], [7.546, 8.967, -12.165], [2.11, 3.858, -11.88], [7.556, 12.02, -11.731], [4.975, 8.055, -11.658], [0.125, 2.278, -11.402], [3.059, 6.463, -11.409], [4.717, 0.539, -11.194], [5.61, 10.524, -11.142], [7.526, 4.648, -11.388], [1.939, 8.8, -11.167], [5.767, 2.784, -10.526], [2.91, 11.181, -10.653], [0.116, 7.037, -10.672], [5.758, 6.029, -10.294], [-0.105, 9.796, -9.872], [0.625, 0.126, -9.692], [1.951, 2.496, -9.373], [7.565, 2.086, -8.831], [4.123, 6.244, -8.514], [4.5, 10.386, -8.766], [4.348, 2.119, -8.561], [1.782, 5.417, -9.323], [1.802, 10.516, -8.265], [7.582, 6.14, -8.478], [-0.02, 0.147, -7.307], [8.22, 4.041, -7.305], [8.156, 8.395, -7.613], [4.332, -0.023, -7.326], [4.193, 4.164, -7.161], [4.156, 8.359, -7.255], [6.318, -0.022, -5.881], [6.241, 4.137, -5.833], [6.248, 8.361, -5.947], [2.148, -0.002, -5.984], [2.024, 4.135, -5.931], [1.971, 8.338, -6.031], [6.233, 10.389, -4.298], [6.233, 2.078, -4.298], [6.233, 6.233, -4.298], [2.078, 10.389, -4.298], [2.078, 2.078, -4.298], [2.078, 6.233, -4.298], [0.0, 10.389, -2.695], [0.0, 2.078, -2.695], [0.0, 6.233, -2.695], [4.156, 10.389, -2.695], [4.156, 2.078, -2.695], [4.156, 6.233, -2.695], [0.0, 0.0, -1.348], [8.311, 4.156, -1.348], [8.311, 8.311, -1.348], [4.156, 0.0, -1.348], [4.156, 4.156, -1.348], [4.156, 8.311, -1.348], [6.233, 0.0, 0.0], [6.233, 4.156, 0.0], [6.233, 8.311, 0.0], [2.078, 0.0, 0.0], [2.078, 4.156, 0.0], [2.078, 8.311, 0.0], [6.233, 10.389, 1.603], [6.233, 2.078, 1.603], [6.233, 6.233, 1.603], [2.078, 10.389, 1.603], [2.078, 2.078, 1.603], [2.078, 6.233, 1.603], [0.0, 10.389, 3.206], [0.0, 2.078, 3.206], [0.0, 6.233, 3.206], [4.156, 10.389, 3.206], [4.156, 2.078, 3.206], [4.156, 6.233, 3.206], [0.0, 0.0, 4.554], [8.311, 4.156, 4.554], [8.311, 8.311, 4.554], [4.156, 0.0, 4.554], [4.156, 4.156, 4.554], [4.156, 8.311, 4.554], [6.234, -0.019, 5.886], [6.238, 4.156, 5.899], [6.234, 8.295, 5.879], [2.076, -0.011, 5.917], [2.071, 4.165, 5.932], [2.079, 8.311, 5.906], [6.243, 2.061, 7.47], [6.238, 10.363, 7.477], [6.218, 6.238, 7.501], [2.071, 2.069, 7.523], [2.096, 10.374, 7.533], [2.048, 6.26, 7.547], [4.191, 2.066, 9.098], [8.292, 10.331, 9.107], [4.202, 10.344, 9.113], [4.16, 6.24, 9.123], [8.281, 2.033, 9.126], [8.257, 6.313, 9.156], [8.245, 4.175, 10.373], [4.273, 12.444, 10.412], [4.186, 4.149, 10.432], [8.32, 12.376, 10.448], [4.168, 8.288, 10.524], [8.152, 8.366, 10.617], [2.02, 4.067, 11.674], [2.178, 12.34, 11.686], [2.029, 8.278, 11.796], [6.246, 4.314, 11.853], [6.297, 12.413, 11.912], [6.086, 8.604, 12.093], [7.038, 2.133, 13.254], [2.218, 1.918, 13.282], [1.971, 6.106, 13.316], [2.655, 10.343, 13.355], [5.558, 10.705, 13.532], [5.915, 6.466, 13.649], [4.391, 3.557, 14.163], [8.057, 11.409, 14.34], [0.55, 1.651, 15.226], [5.324, 0.02, 15.244], [3.775, 5.913, 15.278], [8.301, 4.128, 15.306], [2.832, 8.23, 15.381], [0.884, 6.508, 15.778], [3.65, 10.626, 15.829], [6.239, 2.391, 15.903], [3.442, 1.533, 15.993], [0.89, 9.683, 16.093], [6.427, 5.578, 16.156], [7.315, 8.037, 16.536], [1.748, 12.208, 16.584], [1.963, 3.92, 16.918], [4.503, 3.973, 16.942], [4.838, 8.052, 16.938], [7.475, 12.229, 16.911], [5.666, 10.43, 17.355], [2.751, 6.32, 17.583], [8.263, 2.19, 17.604], [5.437, 1.165, 17.915], [8.315, 5.386, 17.953], [2.807, 9.509, 17.953], [8.305, 10.382, 18.49], [2.715, 2.064, 18.522], [5.547, 6.261, 18.59], [3.543, 12.028, 18.495], [6.378, 3.754, 18.617], [0.824, 7.891, 18.528], [0.818, 0.306, 19.265], [3.594, 4.501, 19.338], [6.386, 8.664, 19.284], [6.344, 11.784, 19.546], [0.823, 3.522, 19.623], [3.596, 7.655, 19.617], [7.281, 1.789, 20.242], [1.734, 5.998, 20.297], [4.516, 10.14, 20.242], [1.957, 10.118, 20.278], [4.725, 1.816, 20.265], [7.511, 6.005, 20.304], [2.765, 0.067, 20.907], [5.531, 4.276, 20.981], [8.306, 8.428, 20.927], [8.287, 11.543, 21.353], [2.754, 3.234, 21.365], [5.52, 7.454, 21.392], [5.524, 12.433, 21.973], [8.279, 4.171, 22.039], [2.775, 8.322, 22.036], [0.822, 1.626, 22.013], [3.591, 5.826, 22.059], [6.353, 9.969, 22.055], [6.397, 2.404, 22.642], [0.84, 6.595, 22.716], [3.592, 10.693, 22.714], [3.622, 1.388, 22.93], [6.396, 5.633, 22.991], [0.823, 9.694, 23.011]]}, "structure_relaxed_in_r2scan": {"lattice_angstrom": [[8.311, 0.0, 0.0], [0.0, 12.467, 0.0], [3.487, -2.632, 36.629]], "species": ["Ga", "Ga", "Pd", "Pd", "Pd", "Ga", "Ga", "Ga", "Ga", "Ga", "Ga", "Ga", "Pd", "Pd", "Ga", "Pd", "Ga", "Ga", "Pd", "Pd", "Pd", "Pd", "Pd", "Pd", "In", "As", "As", "As", "As", "In", "In", "As", "Al", "Al", "Al", "Al", "Al", "Al", "As", "As", "As", "As", "As", "As", "In", "In", "In", "In", "In", "In", "As", "As", "As", "As", "As", "As", "Al", "Al", "Al", "Al", "Al", "Al", "As", "As", "As", "As", "As", "As", "In", "In", "In", "In", "In", "In", "As", "As", "As", "As", "As", "As", "Al", "Al", "Al", "Al", "Al", "Al", "As", "As", "As", "As", "As", "As", "In", "In", "In", "In", "In", "In", "As", "As", "As", "As", "As", "As", "Al", "Al", "Al", "Al", "Al", "Al", "As", "As", "As", "As", "As", "As", "In", "In", "In", "In", "Pd", "In", "In", "In", "Pd", "Ga", "Pd", "Ga", "Ga", "Pd", "Pd", "Pd", "Pd", "Pd", "Pd", "Ga", "Ga", "Pd", "Ga", "Pd", "Pd", "Ga", "Ga", "Ga", "Ga", "Ga", "Ga", "Ga", "Ga", "Ga", "Pd", "Pd", "Pd", "Pd", "Pd", "Pd", "Pd", "Pd", "Pd", "Ga", "Ga", "Ga", "Pd", "Pd", "Pd", "Ga", "Ga", "Ga", "Ga", "Ga", "Ga", "Ga", "Ga", "Ga", "Pd", "Pd", "Pd", "Pd", "Pd", "Pd", "Pd", "Pd", "Pd"], "cartesian_positions_angstrom": [[6.518, 2.356, -13.044], [3.778, 10.658, -13.015], [6.789, 6.561, -12.964], [3.974, 2.368, -12.895], [1.236, 10.661, -12.86], [1.05, 6.524, -12.948], [4.813, 4.701, -12.198], [2.022, 0.68, -12.137], [7.549, 8.981, -12.171], [2.071, 3.938, -11.87], [7.532, 11.96, -11.751], [4.966, 8.072, -11.664], [0.11, 2.352, -11.344], [3.084, 6.504, -11.385], [4.683, 0.555, -11.226], [5.569, 10.535, -11.112], [7.528, 4.711, -11.396], [1.922, 8.82, -11.16], [5.737, 2.787, -10.536], [2.908, 11.235, -10.642], [0.102, 7.118, -10.592], [5.73, 6.03, -10.281], [-0.187, 9.853, -9.869], [0.606, 0.134, -9.742], [2.021, 2.452, -9.423], [7.582, 2.104, -8.833], [4.093, 6.245, -8.485], [4.491, 10.377, -8.736], [4.398, 2.113, -8.526], [1.759, 5.422, -9.313], [1.763, 10.49, -8.315], [7.544, 6.059, -8.438], [-0.015, 0.147, -7.342], [8.262, 4.017, -7.295], [8.146, 8.341, -7.701], [4.31, -0.033, -7.306], [4.22, 4.166, -7.154], [4.15, 8.362, -7.234], [6.321, -0.021, -5.885], [6.271, 4.134, -5.822], [6.261, 8.347, -5.952], [2.133, 0.006, -5.966], [2.048, 4.131, -5.91], [1.954, 8.329, -6.023], [6.233, 10.389, -4.298], [6.233, 2.078, -4.298], [6.233, 6.233, -4.298], [2.078, 10.389, -4.298], [2.078, 2.078, -4.298], [2.078, 6.233, -4.298], [0.0, 10.389, -2.695], [0.0, 2.078, -2.695], [0.0, 6.233, -2.695], [4.156, 10.389, -2.695], [4.156, 2.078, -2.695], [4.156, 6.233, -2.695], [0.0, 0.0, -1.348], [8.311, 4.156, -1.348], [8.311, 8.311, -1.348], [4.156, 0.0, -1.348], [4.156, 4.156, -1.348], [4.156, 8.311, -1.348], [6.233, 0.0, 0.0], [6.233, 4.156, 0.0], [6.233, 8.311, 0.0], [2.078, 0.0, 0.0], [2.078, 4.156, 0.0], [2.078, 8.311, 0.0], [6.233, 10.389, 1.603], [6.233, 2.078, 1.603], [6.233, 6.233, 1.603], [2.078, 10.389, 1.603], [2.078, 2.078, 1.603], [2.078, 6.233, 1.603], [0.0, 10.389, 3.206], [0.0, 2.078, 3.206], [0.0, 6.233, 3.206], [4.156, 10.389, 3.206], [4.156, 2.078, 3.206], [4.156, 6.233, 3.206], [0.0, 0.0, 4.554], [8.311, 4.156, 4.554], [8.311, 8.311, 4.554], [4.156, 0.0, 4.554], [4.156, 4.156, 4.554], [4.156, 8.311, 4.554], [6.233, -0.019, 5.885], [6.238, 4.153, 5.898], [6.235, 8.292, 5.878], [2.077, -0.013, 5.916], [2.072, 4.168, 5.927], [2.079, 8.311, 5.9], [6.244, 2.057, 7.477], [6.238, 10.361, 7.474], [6.233, 6.233, 7.501], [2.077, 2.07, 7.52], [2.09, 10.37, 7.534], [2.054, 6.261, 7.544], [4.188, 2.055, 9.097], [8.286, 10.332, 9.093], [4.197, 10.333, 9.095], [4.166, 6.231, 9.1], [8.291, 2.024, 9.11], [8.272, 6.307, 9.145], [8.258, 4.164, 10.364], [4.25, 12.422, 10.412], [4.202, 4.148, 10.425], [8.304, 12.374, 10.448], [4.178, 8.273, 10.512], [8.152, 8.365, 10.608], [2.04, 4.062, 11.674], [2.156, 12.311, 11.682], [2.038, 8.278, 11.768], [6.261, 4.333, 11.823], [6.277, 12.445, 11.888], [6.091, 8.587, 12.075], [6.981, 2.149, 13.244], [2.143, 1.9, 13.271], [1.972, 6.123, 13.314], [2.721, 10.314, 13.35], [5.61, 10.7, 13.52], [5.9, 6.448, 13.631], [4.347, 3.576, 14.229], [8.076, 11.45, 14.326], [0.502, 1.652, 15.24], [5.315, -0.005, 15.27], [3.759, 5.946, 15.274], [8.269, 4.126, 15.337], [2.787, 8.241, 15.447], [0.869, 6.492, 15.796], [3.64, 10.642, 15.836], [6.196, 2.373, 15.896], [3.392, 1.514, 15.906], [0.856, 9.703, 16.083], [6.424, 5.592, 16.162], [7.326, 8.038, 16.624], [1.731, 12.211, 16.636], [1.99, 3.934, 16.886], [4.514, 3.987, 17.007], [4.84, 8.074, 16.942], [7.469, 12.219, 16.92], [5.612, 10.44, 17.423], [2.752, 6.319, 17.595], [8.245, 2.195, 17.603], [5.481, 1.182, 17.948], [8.347, 5.394, 17.986], [2.822, 9.543, 17.98], [8.313, 10.391, 18.519], [2.731, 2.079, 18.509], [5.547, 6.257, 18.587], [3.552, 12.08, 18.48], [6.398, 3.79, 18.612], [0.853, 7.941, 18.523], [0.828, 0.312, 19.281], [3.593, 4.496, 19.375], [6.391, 8.65, 19.29], [6.344, 11.752, 19.544], [0.832, 3.481, 19.593], [3.593, 7.629, 19.619], [7.299, 1.776, 20.248], [1.747, 5.985, 20.313], [4.522, 10.109, 20.276], [1.999, 10.154, 20.301], [4.77, 1.826, 20.272], [7.544, 6.019, 20.32], [2.79, 0.099, 20.888], [5.535, 4.28, 20.979], [8.326, 8.437, 20.913], [8.294, 11.568, 21.357], [2.771, 3.247, 21.373], [5.541, 7.447, 21.379], [5.515, 12.445, 21.971], [8.309, 4.178, 22.01], [2.771, 8.324, 22.028], [0.842, 1.682, 21.996], [3.603, 5.873, 22.061], [6.365, 10.006, 22.04], [6.405, 2.415, 22.648], [0.831, 6.587, 22.75], [3.577, 10.681, 22.784], [3.609, 1.38, 22.926], [6.386, 5.602, 22.995], [0.821, 9.686, 23.007]]}}], "notes_on_the_results": {"notes": ["the search could add or remove atoms at the chemical potentials given, as if from a reservoir, and the interface energy includes what that gained; had the two crystals been their only source, with pure elements left over or the alloy's proportions shifted, the same cells would give 1.55 J/m², or less if those elements reacted in turn", "along (001) this ordered alloy is a stack of pure planes, and the search tried only three of each face's four endings, so which parent compound's layer meets the contact, and a surplus of up to a plane, may come from that limit or from only a slight preference"]}, "run_times": ["structure search with the learned potential PET-MAD, 5 runs (177 to 189 atoms): 823 to 1,282 s each on 16 vCPUs (AMD EPYC).", "r²SCAN relaxation in our DFT code (189 atoms): 152 s on 60 vCPUs (AMD EPYC).", "r²SCAN single point in our DFT code (189 atoms): 704 s on 60 vCPUs (Intel Xeon).", "r²SCAN relaxation in our DFT code (183 atoms): 451 s on 16 vCPUs (Intel Xeon).", "r²SCAN single point in our DFT code (183 atoms): 326 s on 60 vCPUs (Intel Xeon)."]}